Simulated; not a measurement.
{"formula": "TiAgAu2", "space_group": "P4/mmm", "property": "optical response and colour of a metal", "method": {"name": "r²SCAN", "program": "dft", "known_error": "In our tests on 21 metals, its reflectance near 633 nm missed the measured one by 4 percentage points in the median, but by 19 to 28 in copper, TiN and AuAl₂, and in an earlier test by 38 in VN."}, "notes": ["The spectrum is that of independent particles, without local fields or spin–orbit coupling. The free electrons' damping isn't calculated, but taken as 0.1 eV. The transitions between bands are smeared by 0.1 eV, and their lifetimes, which would smooth peaks and dips, are left out.", "A reflectance is a flat surface's at normal incidence, and the colour is that of its mirror reflection in daylight. They and ε are means over polarisations. The film is free-standing and has that mean ε, and the sunlight is AM1.5G. The sphere is far smaller than the wavelength, and a value for a range is a mean over photon energy.", "r²SCAN puts the filled d bands of Ag and Au too high, so any transitions from them begin too low, in a true metal by some tenths of an eV. These are the figures of the magnetic order that is given, and can change much with that order. The plasma energy and colour can be far off if the moments are false.", "The lowest plasmon is taken as the first energy at which ε₁ rises through zero with an ε₂ under 2, or under 5 if that zero is sharp. The strongest peak of energy loss can lie far higher. Over 8 eV ε₁ often grazes zero, so the plasmon can be many eV wide, and another zero could have counted. Its energy hasn't been tested against measurement.", "The remaining notes are on the crystal's structure and ground state.", "r²SCAN can give a metal moments that are too large, or that the real one lacks, and can choose the wrong order."], "caution": "The crystal's structure or ground state is in some doubt; see the notes after the results.", "structure": {"cell": {"a": 2.993, "c": 7.688}, "sites": [["Ti", "1a", 0, 0, 0], ["Ag", "1b", 0, 0, 0.5], ["Au", "2h", 0.5, 0.5, 0.238]], "relaxed_in": "r²SCAN", "starting_structure": "a calculated one from the Alexandria database"}, "values": {"unscreened_plasma_energy_of_free_electrons_eV": 5.66, "least_unscreened_plasma_energy_over_polarisations_eV": 5.21, "polarisation_of_plasmon_and_onset": "across c", "lowest_plasmon_eV": 10.29, "interband_onset_eV": null, "reflectance_percent": {"450 nm": 49, "550 nm": 52, "633 nm": 61, "650 nm": 63}, "permittivity_at_633_nm": {"ε1": -7.5, "ε2": 14}, "interband_ε2": {"0.5 eV": 45, "0.75 eV": 41, "1 eV": 40, "1.25 eV": 32, "1.5 eV": 23, "2 eV": 13, "3 eV": 9.7, "5 eV": 6.4}, "plasmonic_quality_−ε1/ε2_at_633_nm": 0.53, "colour_CIELAB": {"L*": 78, "a*": 5, "b*": 5, "C*": 7}, "sunlight_absorbed_by_an_opaque_piece_percent": 36, "daylight_through_a_10_nm_film_percent": 33, "width_of_hyperbolic_range_eV": 0.0, "absorption_of_a_small_sphere_in_water_um2_per_um3": {"400 to 700 nm": 21, "700 to 1350 nm": 4.5}, "mean_interband_ε2_from_800_to_2500_nm": 36}, "ground_state": {"method": "r²SCAN", "program": "dft", "energy_above_hull_meV_per_atom": 68, "magnetic_order": "ferromagnetic", "kind_of_order_is_decided_in_this_method": false}, "notes_on_the_results": {"notes": ["The free electrons' plasma energy is 5.66 eV (5.9 across c and 5.2 along c). The plasmon is given for light polarised across c, where the crystal conducts best. That polarisation's ε₁ first rises through zero at 3.18 eV, but with an ε₂ of 10 that is too damped to count as a plasmon. The lowest zero that is sharp, or has little loss, is the plasmon at 10.29 eV.", "Up to 8 eV, the mean ε₂ of the transitions between bands has a local peak of 13 at 3.6 eV. For light polarised across c, the ε₂ of the transitions between bands is already over 1 at 0.3 eV, the lowest energy that is looked at, so no onset is given. A clear window, in which it stays under 1 just above the plasmon, is looked for only where the plasmon lies under 5 eV.", "The absorption of a small sphere of it in water has no strong, clear peak between 0.5 and 5 eV, but rises to 85 μm² per μm³ by 5 eV. The sphere's plasmon needs ε₁ near −3.5 and a small ε₂.", "From 2.95 eV to 3.18 eV, ε₁ is negative for one polarisation and positive for another, and that is the widest of several such stretches. But to count as hyperbolic it has to be larger in size than ε₂ in both, and no such range is 0.05 eV wide. Within that stretch it comes nearest at 3.07 eV, where ε is −0.59 + 9.9i across c and 0.62 + 9.4i along c.", "The remaining notes are on the crystal's structure and ground state.", "The magnetic order is undecided, since the lowest states are too close to rank with confidence."]}, "run_times": {"this_property": ["r²SCAN single point with independent-particle optics (4 atoms, 3,456 k-points, 64 bands, k·p interpolation between the k-points, spin-polarised): 2.5 min on 4 vCPUs (Intel Xeon)."]}}